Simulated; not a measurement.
{"formula": "Zr2Zn2In", "space_group": "Cmmm", "property": "plasma frequency and Fermi velocity", "method": {"name": "r²SCAN", "program": "The DFT code and BoltzTraP2 26.3.1", "known_error": "In our tests on 28 metals, its plasma frequencies missed the measured ones by 13% in the median and were mostly too high, most of all in the magnets Fe and FeSn, at 1.7 and 2.6 times the measured."}, "notes": ["BoltzTraP2 interpolated the bands from 360 irreducible k-points. The sums over the Fermi surface are at 300 K, without spin–orbit coupling. The plasma frequency is Drude's, unscreened. All electrons are taken to have one mean free path λ, which isn't calculated. Correlations that make electrons heavier are left out."], "values": {"plasma_frequency_eV": 3.34, "rms_fermi_velocity_1e5_m_per_s": 4.26, "resistivity_times_mean_free_path_1e-16_ohm_m2": 19.4, "lowest_plasma_frequency_eV": 3.03, "highest_plasma_frequency_eV": 3.76, "resistivity_times_mean_free_path_along_best_axis_1e-16_ohm_m2": 15.6, "resistivity_times_mean_free_path_along_worst_axis_1e-16_ohm_m2": 23.1}, "structure": {"cell": {"a": 4.283, "b": 13.59, "c": 3.243}, "sites": [["Zr", "4i", 0, 0.1231, 0], ["Zn", "4j", 0, 0.2976, 0.5], ["In", "2c", 0.5, 0, 0.5]], "relaxed_in": "r²SCAN", "starting_structure": "a calculated one from the Open Quantum Materials Database"}, "ground_state": {"method": "r²SCAN", "program": "dft", "energy_above_hull_meV_per_atom": 0, "magnetic_order": "none"}, "notes_on_the_results": {"notes": ["The plasma frequency is 3.76 eV along c, 3.17 along b and 3.03 along a, with a root mean square of 3.34. On their own k-mesh, these sums have 0.44 states per eV and atom at the Fermi level.", "The resistivity times λ is 15.6 × 10⁻¹⁶ Ω m² along c, 21.0 along b and 23.1 along a, with a harmonic mean of 19.4."]}, "run_times": {"this_property": ["r²SCAN single point with band energies, 3 runs (5 atoms, 432 k-points): from 14 s (bands at 149 k-points) to 17 s (bands at 320 k-points) on 4 vCPUs (AMD EPYC), summing to 45 s.", "BoltzTraP2, band interpolation and Boltzmann transport, 2 runs (5 atoms, 4 bands): 4 s (149 irreducible k-points) and 4 s (360 irreducible k-points) on 4 vCPUs (AMD EPYC).", "Together these used 3.5 vCPU-minutes."]}}